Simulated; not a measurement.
{"formula": "Sr2ZnZrS5", "space_group": "Cmc2_1", "property": "orbital make-up of the electronic states", "method": {"name": "r²SCAN, with Löwdin's projections of the states", "program": "our DFT code", "known_error": "In our tests on 61 crystals, our DFT code and VASP agreed within 0.05 eV on a centre and 1 point on a share nine times in ten, but another choice of orbitals often changes a share by 10 to 60% of itself, and typically moves a centre by 0.1 eV, or by 0.3 for an early metal's d and 0.7 for a metal's p."}, "notes": ["Our DFT code projects the states on free atoms' orbitals, made orthogonal by Löwdin's method, and our own script averages over energy, so counts and shares are approximate.", "A shell's centre is the mean energy of the middle 80% of its filled states, over all its element's atoms, and its marks are the means around their 10% and 90% points. Its count includes its share of the bonds, so a formally empty shell has one too.", "In our tests against measurement (in arXiv:1505.05245 and arXiv:2007.11150), r²SCAN put the d states of Zn and Cd 1.6 to 3.2 eV too high.", "Energies are from the valence-band top, and states are counted down to −17 eV. A shell may have gaps between its marks, so its centre is a mean and needn't be a level. Weight in a distant band can pull a mark far out, and the centre too.", "The shares of the highest filled and the lowest empty state are means over any states that are degenerate with them. Those within 0.3 eV can differ, since a flatter band nearby can outweigh that state.", "The rest of the states lies in shells that aren't named, such as most elements' outer s, or in no orbital, as between the atoms. Most metals' empty p shells aren't projected on, so their neighbours' counts and shares take in part of that weight.", "The empty d shell of Sr is projected on for the shares, and not for the counts.", "The d shell of Sr is wide enough to take in part of the neighbours' states, so its weight in the filled states can be too high.", "The remaining notes are on the crystal's structure and ground state.", "The gap in r²SCAN is typically 20 to 30% too narrow, by our tests."], "structure": {"cell": {"a": 3.896, "b": 17.251, "c": 12.275}, "sites": [["Sr", "4a", 0, 0.1079, 0], ["Sr", "4a", 0, 0.1251, 0.371], ["Zn", "4a", 0, 0.4451, 0.237], ["Zr", "4a", 0, 0.2106, 0.6656], ["S", "4a", 0, 0.0595, 0.6343], ["S", "4a", 0, 0.2851, 0.0246], ["S", "4a", 0, 0.3045, 0.3075], ["S", "4a", 0, 0.3546, 0.6798], ["S", "4a", 0, 0.4999, 0.4029]], "relaxed_in": "r²SCAN", "starting_structure": "a calculated one from the Alexandria database"}, "values": {"filled_shells": {"Zn 3d": {"electrons_per_atom": 10.0, "centre_eV": -6.08, "lower_mark_eV": -6.3, "upper_mark_eV": -5.5}, "Zr 4d": {"electrons_per_atom": 2.6, "centre_eV": null, "lower_mark_eV": null, "upper_mark_eV": -1.6}, "S 3p": {"electrons_per_atom": 5.1, "centre_eV": -2.06, "lower_mark_eV": -3.9, "upper_mark_eV": -0.7}}, "shares_within_0.3_eV_of_the_valence_band_top_percent": {"S 3p": 90, "Sr 4d": 3, "Zn 3d": 3, "Zr 4d": 1, "the rest": 2}, "shares_within_0.3_eV_of_the_conduction_band_bottom_percent": {"Zr 4d": 70, "S 3p": 12, "Sr 4d": 8, "the rest": 9}, "shares_of_the_highest_filled_state_percent": {"S 3p": 91, "Zn 3d": 3, "Sr 4d": 3, "Zr 4d": 1, "the rest": 2}, "shares_of_the_lowest_empty_state_percent": {"Zr 4d": 68, "Sr 4d": 12, "S 3p": 10, "the rest": 10}}, "ground_state": {"method": "r²SCAN", "program": "our DFT code", "energy_above_hull_meV_per_atom": 20, "magnetic_order": "none"}, "notes_on_the_results": {"notes": ["Part of Zr 4d lies far down, among the s bands, which pull its lower mark down to −10.2 eV, and can pull its centre too, which comes out at −3.42 eV, so neither is given as a value."]}, "run_times": {"this_property": ["Our DFT code, r²SCAN single point with density of states, 2 runs (18 atoms, 147 k-points, 1,125-point k-mesh for the density of states): 84 s to 1.7 min each on 16 vCPUs (AMD EPYC).", "Of these, the runs added for the analysis of the shells (methods run: r²SCAN) used 22 vCPU-minutes.", "Of these, the runs added for the analysis of the band edges (methods run: r²SCAN) used 27 vCPU-minutes.", "A calculation may also rest on runs that weren't added for it."]}}